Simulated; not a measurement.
{"formula": "GdErAg2S4", "space_group": "Cmm2", "property": "effective masses", "method": {"name": "r²SCAN without spin–orbit coupling or phonons, as the bare bands' conductivity masses, averaged over each edge's carriers at 300 K", "program": "Our DFT code and BoltzTraP2 26.3.1", "known_error": "We have no test on magnets, whose masses depend strongly on the functional."}, "notes": ["A carrier's mass is the harmonic mean over directions.", "The distance to the next band is the least at one k-point, among the states within 0.1 eV of the edge.", "Spin–orbit coupling on its heavy atoms can change the masses markedly.", "Real 4f levels, which are left out, can lie within the gap, and then take the place of a band edge.", "The moments are held in their order, which a real crystal may have lost at 300 K. Another order, even of nearly the same energy, can halve or double a heavy mass.", "The remaining notes are on the crystal's structure and ground state.", "Er is calculated as trivalent, with its 4f electrons held in the core, so their moment and levels are left out. Its PAW file is pslibrary's, regenerated with an added f projector that was set by agreement with VASP.", "The gap in r²SCAN is typically 20 to 30% too narrow, by our tests.", "r²SCAN can choose the wrong magnetic order, or give one to a crystal that really has none."], "values": {"electron_mass_mₑ": 0.59, "electron_masses_by_direction_mₑ": {"along a": 0.48, "along c": 0.54, "along b": 0.87}, "electron_density_of_states_mass_mₑ": 0.56, "effective_density_of_conduction_states_at_300_K_per_cm3": 1.1e+19, "distance_to_the_next_conduction_band_of_its_spin_eV": 0.17, "hole_mass_mₑ": 0.72, "hole_masses_by_direction_mₑ": {"along c": 0.7, "along a": 0.71, "along b": 0.74}, "hole_density_of_states_mass_mₑ": 0.7, "effective_density_of_valence_states_at_300_K_per_cm3": 1.5e+19, "distance_to_the_next_valence_band_of_its_spin_eV": 0.3}, "structure": {"cell": {"a": 9.242, "b": 9.257, "c": 4.091}, "sites": [["Ag", "4c", 0.25, 0.25, 0], ["Gd", "2a", 0, 0, 0.2313], ["Er", "2b", 0, 0.5, 0.7682], ["S", "4d", 0.2041, 0, 0.7327], ["S", "4e", 0, 0.3028, 0.2641]], "relaxed_in": "r²SCAN", "starting_structure": "a calculated one from the Open Quantum Materials Database"}, "ground_state": {"method": "r²SCAN", "program": "our DFT code", "energy_above_hull_meV_per_atom": 1, "magnetic_order_without_the_4f_moments_of_Er": "antiferromagnetic"}, "notes_on_the_results": {"notes": ["The magnetic cell is twice as large as the crystal's primitive cell. That folds the bands, so the next band can be the same one, brought from another wavevector."]}, "run_times": {"this_property": ["Our DFT code, r²SCAN single point with band energies, 5 runs (16 atoms, 108 k-points, spin-polarised): from 38 s (bands at 38 k-points) to 2.2 min (bands at 320 k-points) on 16 vCPUs (Intel Xeon), summing to 7.7 min.", "BoltzTraP2, band interpolation and Boltzmann transport (16 atoms, 14 bands, 255 irreducible k-points): 8 s on 4 vCPUs (AMD EPYC).", "Together these used 2.1 vCPU-hours."]}}